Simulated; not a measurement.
{"property": "binding of a point defect to a dislocation", "host": "SiC", "host_structure": "4H", "dislocation": "basal 90° Shockley partial", "burgers_vector": "1/3⟨1-100⟩, 1.78 Å long", "line": "⟨11-20⟩", "glide_plane": "(0001)", "core": "C core", "form": "glide set, with the double-period reconstruction", "defect": "interstitial Ni", "series": ["Interstitials at the basal 90° Shockley partial (C core; double period) in 4H-SiC, by defect", "Interstitial Ni at the dislocations of 4H-SiC, by dislocation"], "definition": "The defect's energy in the perfect crystal less that at its best place found at the core, each over the same cell without it, so that a positive value means attraction. The defect is defined by the atoms added and removed, and may take any shape. The main value has the Fermi level at the middle of each method's own gap, and on each side the charge that HSE06 makes stable there, among those found. The cores' own bands keep their filling.", "cell": "A periodic cell of 896 atoms, 12.3 Å long along the line, has two straight dislocations of opposite sign, joined by a ribbon of single Shockley stacking fault. Each lies 19 Å from the nearest other, and the cell was strained to cancel its mean stress, except along the line. The two cores are chemically unlike. One dislocation takes the defect.", "method": "Plane-wave PAW DFT in our DFT code, at 0 K, with no vibrations or spin–orbit coupling. Every run has a cutoff of 330 eV (the middle of its fade, and below the program's default for many elements) and Gaussian smearing of 0.01 eV. r²SCAN relaxed the structures, at its own lattice. The values in HSE06 and a dielectric-dependent r²SCAN hybrid (15.1% exact exchange, which is 1/ε∞ in r²SCAN) are single points on those. Each supercell's energy follows our DFT code's search for lower electronic states, magnetic ones included. The reference is a perfect supercell of 896 atoms with the same length along the line. Forces are under 0.02 eV/Å, at the k-point (¼, ¼, ¼). Charged cells have Kumagai and Oba's correction, with r²SCAN's static permittivity (a mean of 10.0), and the two cells are aligned by the potential at the atoms farthest from the cores. A charge counts only where our own test finds its carriers bound to the defect, and not spread through the cell or along a core. A carrier that only a hybrid's own relaxation would trap is missed.", "search": "At the core the learned potential PET-OMat made 96 relaxations, from unlike hollows and other places and from random leaps. At each charge of the main search another learned potential relaxed 76 starts. In 288 more in all, the interstitial had changed places with a near atom. DFT relaxed 21 structures: the lowest of those, and at other charges its own lowest and some with a bond opened. The perfect crystal was searched likewise, with 9 in DFT.", "known_errors": "This kind of calculation missed its small check against measurements. In Si, r²SCAN binds neutral O 44% and neutral B 90% more strongly than measured, and neutral Au 53% more weakly, though measurements average over sites. A weaker check of sites, mostly against images of nitride alloys, passed with 9 of 10: in eight cases in GaN, AlN and diamond (four from one experiment) r²SCAN puts the solute on the observed side of the core, as its size alone would, and in GaN it picks the dislocation that gathers more Al, but not the one that gathers more Mg. Binding energies in other hosts, and the charge levels, are unchecked. In 15 repeats, a cell with 1.8 times the atoms changed r²SCAN's binding by 0.025 eV (3%) on average, and by up to 0.08 eV (20%) for a charged dopant in GaAs. In 5, a longer line changed it by 0.016 eV (1%) on average. In 29 random cases, two searches from different seeds, one twice as wide and neither with exchanges of atoms, gave main values within 0.05 eV in 25. For a vacancy and an interstitial in SiC they differed by 0.6 and 0.7 eV (19 and 66%). In 6 cases the energy at some charge differed by over 0.1 eV, so the other charges and the levels are less sure. On 67 bindings in 14 semiconductors, r²SCAN in VASP differed by 0.024 eV (2%) on average, and at most by 0.18 eV (43%), for Cu in InP. That leaves out five in which VASP ended in another spin state, and those in which it gave no value. In 58 tests of r²SCAN, PBEsol and RPBE on small cells, these settings gave forces within 0.5% of those at 600 eV with the default cores.", "charge": {"at_the_core": 0, "in_the_perfect_crystal": 0}, "binding_energy_eV": {"r²SCAN": 2.61, "HSE06": 2.34, "dielectric-dependent r²SCAN hybrid": 2.55}, "agreement": "All find attraction. They span 0.27 eV, or 11% of their mean size.", "by_charge": {"+2": {"r²SCAN at the core": "3 C + 3 Si at 1.89–2.33 Å, 0.0 μB, but not stable while the clean core is neutral, so the core itself may hold these carriers", "r²SCAN in the perfect crystal": "6 C + 6 Si at 2.09–2.56 Å, 2.0 μB, and metastable, as freeing carriers to a band gains 0.13 eV"}, "+1": {"r²SCAN at the core": "2 C + 4 Si at 1.94–2.37 Å, 1.0 μB", "r²SCAN in the perfect crystal": "4 C + 5 Si at 1.90–2.36 Å, 1.0 μB", "binding_eV": {"r²SCAN": 3.1, "HSE06": 2.65}}, "0": {"r²SCAN at the core": "2 C + 4 Si at 1.96–2.44 Å, 0.0 μB", "r²SCAN in the perfect crystal": "4 C + 6 Si at 1.98–2.27 Å, 0.0 μB", "binding_eV": {"r²SCAN": 2.61, "HSE06": 2.34}}, "−1": {"r²SCAN at the core": "2 C + 4 Si at 1.98–2.42 Å, 1.0 μB", "r²SCAN in the perfect crystal": "not calculated"}, "−2": {"r²SCAN at the core": "2 C + 4 Si at 1.98–2.39 Å, 0.0 μB, but not stable while the clean core is neutral, so the core itself may hold these carriers", "r²SCAN in the perfect crystal": "leaves electrons in a band"}}, "charge_levels": {"about": "Transitions between the charges that count, in eV above the perfect crystal's valence edge, so with no shallow, hydrogen-like ones. HSE06 has only the charges that r²SCAN makes stable in or near its gap, at the core or in the crystal. The core's are given only within the window in which the clean core stays neutral, as judged by the clean array's bands and by opening a bond to trap two carriers.", "r²SCAN": {"crystal's_gap": 2.61, "in_the_perfect_crystal": {"+1/0": 0.23}, "window": [0.48, 2.4], "at_the_core": {"+1/0": 0.72, "0/−1": 1.71}, "binding_eV_with_the_Fermi_level_at_the_window's_ends": [2.86, 3.3]}, "HSE06": {"crystal's_gap": 3.14, "in_the_perfect_crystal": {"+2/+1": 0.38, "+1/0": 0.7}, "window": [0.49, 2.91], "at_the_core": {"+1/0": 1.01, "0/−1": 2.13}, "binding_eV_with_the_Fermi_level_at_the_window's_ends": [2.65, 3.15]}}, "by_place": {"about": "r²SCAN's binding at each unlike place that it relaxed, with the charge 0 there and in the perfect crystal.", "columns": ["x from the core's middle (Å)", "y", "the clean site's volume (% over the crystal's)", "nearest atoms", "binding (eV)"], "rows": [[1.8, 0.0, -0.2, "2 C + 4 Si at 1.96–2.44 Å", 2.61], [1.3, 1.0, 2.5, "3 C + 1 Si at 1.79–2.12 Å", 1.59], [-0.8, 0.0, 1.1, "3 C + 4 Si at 2.00–2.29 Å", 1.35], [-1.9, 1.7, 4.4, "4 C + 5 Si at 1.97–2.46 Å", 1.29], [0.9, 0.1, 0.6, "3 C + 4 Si at 1.92–2.30 Å", 0.54]]}, "structures_in_r²SCAN": {"about": "Of the main states. Atoms are given in Å from the guest, with z along the line, and at the core y normal to (0001). The crystal's nearest neighbours are 1.89 Å apart. An interstitial's clean site is the six nearest atoms of the clean cell. A Löwdin charge depends on its basis, and suits only a comparison of the two places.", "clean_core": {"period_ang": 6.16, "in_6.16_ang_of_line": {"rings_of_3_4_5_or_7_atoms": {"5": 4, "7": 8}, "atoms_without_their_four_usual_neighbours": {"C bonded to 1 C and 3 Si": 4}}, "shortest_and_longest_bonds_ang": {"Si–C": [1.82, 2.0], "C–C": [1.68, 1.69]}, "least_and_greatest_bond_angle_deg": [92, 136]}, "at_the_core": {"ang_from_the_core's_middle": 1.8, "side": "level with its middle", "clean_site's_Voronoi_volume_percent_over_the_crystal's": -0.2, "electron's_potential_energy_at_the_clean_site_over_the_far_atoms'_eV": -0.15, "nearest_atoms": "2 C + 4 Si at 1.96–2.44 Å", "host_atoms_that_moved_over_0.3_bonds": 4, "Lowdin_charge_e": 0.66, "moment_added_to_the_cell_muB": 0.0, "atoms": ["Ni 0.00 0.00 0.00", "C -1.29 -0.11 -1.48", "C -1.57 -0.08 1.25", "Si 1.16 0.57 1.68", "Si 0.86 -1.96 -0.09", "Si 1.36 0.56 -1.56", "Si -2.34 0.65 -0.18", "Si -1.67 -1.90 1.38", "C -0.86 0.07 -2.80", "C 0.05 -2.59 1.47", "Si -1.66 -1.98 -1.64", "Si 0.02 3.07 -0.09", "C 1.00 2.51 1.48", "C 0.05 -2.63 -1.64", "C 1.01 2.49 -1.62", "C -1.90 2.53 -0.16", "C 0.55 -0.06 -3.13", "C 0.44 -0.15 3.34"]}, "in_the_perfect_crystal": {"nearest_atoms": "4 C + 6 Si at 1.98–2.27 Å", "host_atoms_that_moved_over_0.3_bonds": 0, "Lowdin_charge_e": 0.68, "moment_added_to_the_cell_muB": 0.0, "relaxation_volume_from_the_cell's_pressure_ang3": 8.6, "atoms": ["Ni 0.00 0.00 0.00", "C 1.87 0.64 0.00", "C -0.94 0.64 1.62", "C -0.94 0.64 -1.62", "C 0.00 -2.00 0.00", "Si 0.92 1.29 1.60", "Si 0.92 1.29 -1.60", "Si -1.85 1.29 0.00", "Si 1.84 -1.33 0.00", "Si -0.92 -1.33 1.59", "Si -0.92 -1.33 -1.59"]}}, "run_times": ["r²SCAN relaxation of the host alone in the dipole's cell, with a search for lower electronic states, in our DFT code (896 atoms): 516 s on 32 vCPUs (AMD EPYC).", "a search of a defect's sites and shapes, with the learned potential PET-OMat, 2 runs (896 atoms): 459 to 568 s each on 16 vCPUs (AMD EPYC).", "r²SCAN relaxation of the defect in the dipole's cell, with a search for lower electronic states, in our DFT code, 21 runs (897 atoms): 882 to 3,583 s each on 32 vCPUs (AMD EPYC, Intel Xeon).", "relaxations with a learned potential, and not DFT, 17 runs (897 atoms): 12 to 34 s each on one shared H100.", "r²SCAN relaxation of the host after the guest has left, in the dipole's cell, with a search for lower electronic states, in our DFT code, 5 runs (896 atoms): 667 to 803 s each on 32 vCPUs (AMD EPYC).", "HSE06 single point of the defect in the dipole's cell, with a search for lower electronic states, in our DFT code, 4 runs (897 atoms): 79 to 88 s each on one H100.", "HSE06 single point of the host alone in the dipole's cell, with a search for lower electronic states, in our DFT code (896 atoms): 58 s on one H200.", "r²SCAN relaxation of carriers that the clean core traps, in the dipole's cell, with a search for lower electronic states, in our DFT code, 2 runs (896 atoms): 707 to 1,144 s each on 32 vCPUs (AMD EPYC).", "HSE06 single point of carriers that the clean core traps, in the dipole's cell, with a search for lower electronic states, in our DFT code (896 atoms): 91 s on one H200.", "dielectric-dependent r²SCAN hybrid single point of the defect in the dipole's cell, with a search for lower electronic states, in our DFT code (897 atoms): 103 s on one H100.", "dielectric-dependent r²SCAN hybrid single point of the host alone in the dipole's cell, with a search for lower electronic states, in our DFT code (896 atoms): 86 s on one H100.", "r²SCAN relaxation of the host alone in the perfect supercell, with a search for lower electronic states, in our DFT code (896 atoms): 455 s on 32 vCPUs (AMD EPYC).", "r²SCAN relaxation of the defect in the perfect supercell, with a search for lower electronic states, in our DFT code, 9 runs (897 atoms): 999 to 2,860 s each on 32 vCPUs (AMD EPYC).", "HSE06 single point of the defect in the perfect supercell, with a search for lower electronic states, in our DFT code, 3 runs (897 atoms): 79 to 128 s each on one H200.", "HSE06 single point of the host alone in the perfect supercell, with a search for lower electronic states, in our DFT code (896 atoms): 61 s on one H200.", "dielectric-dependent r²SCAN hybrid single point of the defect in the perfect supercell, with a search for lower electronic states, in our DFT code (897 atoms): 96 s on one H200.", "dielectric-dependent r²SCAN hybrid single point of the host alone in the perfect supercell, with a search for lower electronic states, in our DFT code (896 atoms): 88 s on one H100."]}